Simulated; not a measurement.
{"formula": "Cu7V6O19", "space_group": "P-1", "property": "Bader charges", "method": {"name": "r²SCAN+U (U = 3 eV on Cu and 1 eV on V), with Bader's analysis of the density", "program": "our DFT code", "known_error": "In our tests on over 100 crystals, our DFT code's and VASP's mean charges of an element differed by 0.01 e in the median, and by about 0.3 e at most, in perchlorates, where our DFT code's match a calculation with all the electrons."}, "notes": ["Sites are numbered by element in the order of the structure's list, and are given only where an element's atoms differ by 0.05 e or more.", "A Bader charge is not an oxidation state: in a salt it's usually smaller, and in an alloy it also counts how the atoms share the space.", "Our own script averages the atoms' charges, and gives any maximum of the density on a bond between two like atoms of a non-metal or metalloid to those atoms.", "The remaining notes are on the crystal's structure and ground state.", "In our tests on ten oxides and oxychlorides of divalent Cu, the gap in r²SCAN with a U missed measured ones by 0.4 eV on average, and was from 1.0 too narrow to 0.4 too wide.", "r²SCAN+U can choose the wrong magnetic order, or give one to a crystal that really has none.", "With a U, an order of the d orbitals can distort a crystal far more than it really does."], "values": {"mean_charges_e": {"Cu": 0.93, "V": 2.3, "O": -1.07}, "charges_of_unlike_sites_e": {"Cu1": 1.22, "Cu2": 0.87, "Cu3": 0.89, "Cu4": 0.89, "O1": -1.35, "O2": -0.97, "O3": -1.15, "O4": -0.97, "O5": -1.15, "O6": -1.05, "O7": -1.12, "O8": -1.06, "O9": -1.06, "O10": -0.97}, "mean_basin_volumes_Å3": {"Cu": 11.6, "V": 6.5, "O": 11.7}}, "structure": {"cell": {"a": 7.217, "b": 7.735, "c": 7.784, "alpha": 111.37, "beta": 108.3, "gamma": 106.55}, "sites": [["Cu", "1a", 0, 0, 0], ["Cu", "2i", 0.1336, 0.8032, 0.3159], ["Cu", "2i", 0.1786, 0.3126, 0.5109], ["Cu", "2i", 0.3274, 0.5252, 0.2053], ["V", "2i", 0.1926, 0.7124, 0.8779], ["V", "2i", 0.3194, 0.1308, 0.8409], ["V", "2i", 0.4838, 0.1702, 0.289], ["O", "1d", 0.5, 0, 0], ["O", "2i", 0.0359, 0.4879, 0.1941], ["O", "2i", 0.0747, 0.8686, 0.7765], ["O", "2i", 0.1592, 0.2031, 0.7074], ["O", "2i", 0.2148, 0.9219, 0.1442], ["O", "2i", 0.2645, 0.6168, 0.6754], ["O", "2i", 0.324, 0.2475, 0.0942], ["O", "2i", 0.3475, 0.9389, 0.6184], ["O", "2i", 0.4036, 0.6804, 0.063], ["O", "2i", 0.4514, 0.3006, 0.4912]], "relaxed_in": "r²SCAN+U (U = 3 eV on Cu and 1 eV on V)", "starting_structure": "a calculated one from the Open Quantum Materials Database"}, "ground_state": {"method": "r²SCAN+U", "program": "our DFT code", "energy_above_hull_meV_per_atom": 0, "magnetic_order": "antiferromagnetic"}, "notes_on_the_results": {"notes": ["The remaining notes are on the crystal's structure and ground state.", "The crystal's relaxation began in space group R-3 with 32 atoms in the primitive cell, and didn't keep that symmetry."]}, "run_times": {"this_property": ["Our DFT code, r²SCAN+U single point with Bader charges (64 atoms, 75 k-points, spin-polarised): 13 min on 16 vCPUs (AMD EPYC)."]}}